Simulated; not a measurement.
{"formula": "Sr2CaWO6", "space_group": "P2_1/c", "property": "relaxed structure and ground state", "method": {"name": "PBE+U (U = 6.2 eV on W)", "program": "dft", "in_general": "The crystal is relaxed with density functional theory in a plane-wave PAW code, using PBE+U, with spin. That is PBE, a GGA functional, with Dudarev's U of 2.4 eV on V, 2.8 eV on Cr, 3.9 eV on Mn, 3.5 eV on Fe, 3.32 eV on Co, 6.2 eV on Ni, 4.38 eV on Mo and 6.2 eV on W. DFT starts from a learned potential's guess (PET-MAD or PET-OMat) where that lies near the starting structure, and from the starting structure too where the guess goes far. A few collinear magnetic orders are tried wherever a moment survives, and the relaxation keeps the starting symmetry unless such an order, or an order of the orbitals, lowers it. All this is at 0 K, for perfectly ordered crystals, without zero-point energy, spin–orbit coupling or long-range dispersion forces. Each U acts on the metal's d orbitals, made orthogonal to its neighbours' orbitals. The values are those that Wang et al. use (2021, Sci. Rep. 11, 15496), but we refitted V's, Cr's and Fe's to measured enthalpies, since theirs act on other orbitals and are too strong on these. With a U the d electrons can settle in several states. So where a magnetic ion's electrons have a choice of orbitals, or a magnet has little or no gap, the DFT code searches for the lowest state within the cell. Where its orbitals have less symmetry than the crystal, the atoms are free to follow.", "caveats": ["The reference energies of O₂, F₂, Cl₂ and each metal with a U, and most values of U, were fitted to measured formation enthalpies, which may have included this crystal's."]}, "values": {"volume_Å3_per_atom": 14.22, "density_g_per_cm3": 5.78, "formation_energy_eV_per_atom": -2.978, "band_gap_eV": 3.33, "least_direct_gap_eV": 3.39, "magnetic_order": "none"}, "structure": {"cell": {"a": 5.8, "b": 5.935, "c": 10.106, "beta": 125.17}, "sites": [["Sr", "4e", 0.238, 0.0437, 0.7482], ["Ca", "2a", 0, 0, 0], ["W", "2d", 0.5, 0, 0.5], ["O", "4e", 0.1901, 0.1866, 0.459], ["O", "4e", 0.2677, 0.7326, 0.4499], ["O", "4e", 0.3595, 0.0301, 0.2738]], "relaxed_in": "PBE+U (U = 6.2 eV on W)", "starting_structure": "a measured one from the Crystallography Open Database", "before_relaxation": {"space_group": "P2_1/c", "cell": {"a": 5.8, "b": 5.813, "c": 10.047, "beta": 125.23}, "sites": [["Sr", "4e", 0.2488, 0.0358, 0.7498], ["Ca", "2a", 0, 0, 0], ["W", "2d", 0.5, 0, 0.5], ["O", "4e", 0.181, 0.169, 0.458], ["O", "4e", 0.299, 0.717, 0.46], ["O", "4e", 0.355, 0.018, 0.276]]}}, "measured": ["Measured at 293 K: a = 5.800 Å, b = 5.813 Å, c = 10.047 Å and β = 125.23° (Madariaga et al., Acta Crystallographica B, 2010; COD 2104688). The relaxed volume is 2.8% larger. In the measured cell, the relaxed fractional coordinates put every atom within 0.18 Å of its measured place."], "notes_on_the_results": {"notes": ["Relaxed Sr₂CaWO₆: space group P2_1/c, 20 atoms in the primitive cell, 14.22 Å³ per atom, 5.78 g/cm³", "Neighbours: Sr has 8 O at 2.51 to 2.95 Å [2 more O at 3.37 to 3.46 Å]. Ca has 6 O (4 at 2.32 and 2 at 2.34 Å) [CaO₆ octahedron]. W has 6 O (4 at 1.94 and 2 at 1.95 Å) [WO₆ octahedron]. O1 has 1 W at 1.94 Å, 1 Ca at 2.32 Å and 3 Sr (1 at 2.54, 1 at 2.80 and 1 at 2.90 Å). O2 has 1 W at 1.95 Å, 1 Ca at 2.34 Å and 3 Sr (1 at 2.54, 1 at 2.76 and 1 at 2.95 Å). O3 has 1 W at 1.94 Å, 1 Ca at 2.32 Å and 2 Sr at 2.51 and 2.60 Å. The shortest Sr–Ca distance is 3.40 Å and Sr–W 3.41 Å.", "DFT ends in this structure both from the starting structure and from a learned potential's guess.", "Formation energy: −2.978 eV per atom, from fcc Sr (space group Fm-3m), fcc Ca (space group Fm-3m), W's fitted energy and O₂'s fitted energy.", "Magnetism: no moments survive from a start with parallel spins.", "Occupations of the d shells' natural orbitals, out of 1 for each spin, with U = 6.2 eV on W: W, 0.40 × 2, 0.34, 0.33 × 2 in both spins.", "Band gap (PBE+U): 3.33 eV, indirect, from a point near k = (0.03, 0.37, 0.26) to Γ. The least direct gap is 3.39 eV, at Γ. Here k is in the reciprocal axes of the conventional cell."]}, "run_times": {"this_calculation": ["PBE+U single point, 3 runs (20 atoms): from 11 s (36 k-points, spin-polarised) to 18 s (150 k-points) on 4 vCPUs (AMD EPYC), summing to 41 s.", "PBE+U relaxation, 2 runs (20 atoms, 5 steps): 11 s (24 k-points) and 14 s (36 k-points) on 4 vCPUs (AMD EPYC).", "PBE+U single point with band energies, 2 runs (20 atoms, 150 k-points): 10 s (bands at 52 k-points) and 25 s (bands at 97 k-points) on 16 vCPUs (AMD EPYC).", "Together these used 14 vCPU-minutes."]}}